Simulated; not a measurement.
{"formula": "BaIn", "space_group": "Cmcm", "property": "phonon-limited electrical resistivity", "method": {"name": "Harmonic phonons and their coupling to the electrons by linear response in r²SCAN, without spin–orbit coupling, and then the Boltzmann equation, whose result our own script scales to the converged plasma energy", "program": "dft", "known_error": "In our tests it gave 0.35 to 1.6 times the measured resistivities of 37 compounds, and typically 0.85 times."}, "notes": ["The mesh of phonons stands for a supercell 11 Å wide. The electrons' smearing of 0.4 eV, with which the phonons were calculated, can hide a weak charge-density wave. For the sums over the Fermi surface, the phonons and their coupling were interpolated onto a much denser mesh.", "The resistivity that is given without an axis is the inverse of the conductivity's mean over directions, the mean free path is a mean too, and the plasma energy a root mean square.", "In our tests on 20 superconductors, λ in r²SCAN was typically 1.5 times the value inferred from experiment."], "structure": {"cell": {"a": 8.243, "b": 12.696, "c": 5.579}, "sites": [["Ba", "4c", 0, 0.1263, 0.25], ["Ba", "4c", 0, 0.678, 0.25], ["In", "8g", 0.198, 0.4233, 0.25]], "relaxed_in": "r²SCAN", "starting_structure": "a calculated one from the Materials Project"}, "values": {"resistivity_300K_microohm_cm": 67, "resistivity_by_axis_300K_microohm_cm": {"a": 80, "b": 69, "c": 56}, "resistivity_rise_300K_percent_per_K": 0.34, "resistivity_77K_microohm_cm": 15, "resistivity_of_8nm_wire_along_best_of_three_axes_300K_microohm_cm": 110, "current_weighted_mean_free_path_300K_nm": 11, "drude_lifetime_300K_fs": 18, "electronic_thermal_conductivity_by_wiedemann_franz_300K_W_per_m_K": 11, "plasma_energy_eV": 2.0, "plasma_energy_by_axis_eV": {"a": 1.9, "b": 1.9, "c": 2.1}, "root_mean_square_fermi_speed_1e6_m_per_s": 0.45, "states_of_both_spins_at_fermi_level_per_eV_per_atom": 0.27, "electron_phonon_coupling_lambda": 0.27, "transport_electron_phonon_coupling": 0.26, "phonon_energy_below_which_half_of_the_transport_coupling_lies_meV": 8.5, "phonon_energy_below_which_half_of_the_resistivity_at_77K_lies_meV": 8.3}, "ground_state": {"method": "r²SCAN", "program": "dft", "energy_above_hull_meV_per_atom": 0, "magnetic_order": "none"}, "notes_on_the_results": {"notes": ["In μΩ cm, the resistivity is 1207 times the transport coupling, λ_tr, over the square of the plasma energy in eV, times 0.99 for how fully 300 K excites the phonons, and times 0.86 for the rest: the current favours the states that scatter least, and the bands change within kT of the Fermi level. The rise with temperature and the value at 77 K are by Ziman's formula, which at 77 K lay 10 to 80% above the full Boltzmann equation in our tests.", "The wire is a square one along c, the best of three directions at right angles, whose walls scatter every electron diffusely. Wires in other directions may differ: in our two tests on cubic metals, they gave up to 7% more in NiAl, and about twice as much in ReO₃.", "The mean free path isn't scaled to the converged plasma energy, and its convergence with the mesh for the Fermi surface wasn't checked. With an eighth of the points on the mesh for the Fermi surface, the resistivity comes out within 1%, and the wire's differs by under 1%. The density of states on the mesh for the Fermi surface is 9% above the converged one, so λ is probably about as much too high. The figure that is given for the states at the Fermi level is the converged one, and not the mesh's. There were 2 runs, in which the phonons' mesh, the k-points and the Fermi surface's mesh stood for supercells of the following widths. At 11, 33 and 89 Å, the Fermi surface wasn't well resolved, and λ was 0.27. The run at 11, 33 and 134 Å gave this result. The phonons' own mesh wasn't refined. At q = (0, 1, 0), q = (0, 1, 0.5), q = (0.5, 0.5, 0) and q = (0.5, 0.5, 0.5) in the reciprocal axes of the cell that is given, where a distortion would double the primitive cell, the phonons are merely interpolated, so an instability there could be missed."]}, "run_times": {"this_property": ["r²SCAN single point (8 atoms, 36 k-points): 8 s on 4 vCPUs (Intel Xeon).", "r²SCAN relaxation, 2 runs (8 atoms, 4 steps): 7 s (175 k-points) and 14 s (288 k-points) on 16 vCPUs (Intel Xeon).", "r²SCAN DFPT electron–phonon coupling with its ground state, Boltzmann resistivity and Eliashberg equations, 2 runs (8 atoms, 162 k-points, 6-point q-mesh): 38 min (3,072-point fine k- and q-mesh) and 41 min (10,368-point fine k- and q-mesh) on 60 vCPUs (Intel Xeon).", "Together these used 79 vCPU-hours."]}}